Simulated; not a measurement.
{"material": "amorphous Hf₀.₆Sc₀.₄O₁.₈ on InP", "family": "amorphous insulators on silicon, germanium and other cubic channels", "design": {"channel": "InP", "host": "Hf", "guest": "Sc", "share": 0.4, "nitrogen": 0}, "what": "one periodic stack of amorphous Hf₀.₆Sc₀.₄O₁.₈ and InP(001), with two interfaces", "formula": "Hf30In48Sc20O102P40", "method": "A stack is periodic, with two abrupt interfaces on InP(001), and has no native oxide, interlayer, hydrogen or fixed charge. Both of the channel's faces end in In. The insulator has just enough extra anions to take the electrons of the faces' cut bonds. The insulator was melted and quenched between the faces by the learned potential PET-MAD, with every mass set to 25 u, under restraints that keep the channel whole, its back bonds free of anions, the anions apart and the film unpolarised. Then r²SCAN relaxed it for up to about eight steps at one k-point, with the channel's inner planes held, and lined up the two sides by the potentials at their atoms. The insulator's edges are medians over 6 cells of the glass alone, which PET-MAD quenched and r²SCAN relaxed. They are from PBE0 with 1/ε∞ of exact exchange, in one snapshot of PET-MAD's zero-point and 300 K vibrations. The channel's edges are HSE06's at r²SCAN's lattice, with the valence edge raised as spin–orbit coupling raises r²SCAN's. The code is our DFT code, but for the channel's lattice and spin–orbit shift and the glass's ε∞, which are VASP's.", "check_against_measurements": {"summary": "This method failed its check, against internal photoemission from one group on 12 channels and photoemission from seven groups on silicon. Between channels, a change in the insulator's conduction edge over the channel's valence edge was 0.68 eV off (root mean square), where 0.5 was allowed and predicting no change gives 0.70. A change of insulator was 0.69 eV off for electrons, against 0.64, and 0.87 for holes, against 0.92. Without silica, both were about twice as far off as predicting no change. Against internal photoemission, the conduction edges of insulators other than silica lay 0.5 eV too low on silicon, on average, and 0.5 eV too high on germanium. Barriers for holes were 0.7 eV too high on average, and Al₂O₃'s and HfO₂'s on silicon 0.9 to 2.3 eV too high. Nine of the alloy channels weren't compared, SiGe among them. The channel's gap, which the barrier for electrons subtracts, is unchecked, as are the density, the permittivity and the bonds.", "properties": {}}, "caveats": ["The potential feels no long-range field, and it sets where the ions near the interface end up, and so the interface's dipole. Melting eight pairs again in r²SCAN moved their mean barriers by up to 0.7 eV, and the standard errors leave that out.", "A stack has a gap if r²SCAN gives it over 0.3 eV at its one k-point. The others are averaged in, and the mean is unsound if they are the majority.", "By our own rule, a cell is partly crystallised if its cations' strongest Bragg peak is over half a perfect crystal's. Glassy ones have 0.15 to 0.4 of it, and some lie between.", "The hybrid's gaps of these glasses can miss those of real films by about 2 eV either way. Silica's is 9.9 eV against a measured 8.9 (Afanas'ev and Stesmans, 2000)."], "this_stack": {"electron_barrier_ev": 2.405, "hole_barrier_ev": 2.34, "r2scan_gap_at_one_k_point_ev": 1.716}, "mean_of_all_stacks": {"electron_barrier_ev": 2.639, "hole_barrier_ev": 2.106, "percent_with_a_gap": 100.0}, "partly_crystallised": false, "strongest_bragg_peak_of_the_cations": 0.406, "mean_atom_of_the_channel_faces": {"bonds_to_insulator_anions": 2.438, "bonds_to_insulator_cations": 0.125, "bonds_along_the_face": 0.0, "share_with_under_four_bonds": 0.062}, "largest_force_left_ev_angstrom": 0.066, "quench_ps": 13.8, "structure_from_learned_potential": {"lattice_angstrom": [[11.81, 0.0, 0.0], [0.0, 11.81, 0.0], [0.0, 0.0, 31.19]], "sites_fractional": [["In", 0.0001, 0.9671, 0.4784], ["In", 0.2597, 0.2839, 0.471], ["In", 0.9884, 0.5068, 0.4663], ["In", 0.254, 0.7398, 0.4771], ["In", 0.4952, 0.0069, 0.4767], ["In", 0.7616, 0.232, 0.4739], ["In", 0.5431, 0.5294, 0.4828], ["In", 0.7578, 0.7502, 0.4648], ["P", 0.1215, 0.3824, 0.4238], ["P", 0.3674, 0.134, 0.4301], ["P", 0.1348, 0.8671, 0.427], ["P", 0.3877, 0.6169, 0.4315], ["P", 0.6324, 0.3765, 0.432], ["P", 0.8875, 0.1086, 0.4274], ["P", 0.6217, 0.8815, 0.4275], ["P", 0.8731, 0.6258, 0.4166], ["In", 0.9976, 0.2446, 0.3792], ["In", 0.2489, 0.0025, 0.3801], ["In", 0.0061, 0.7558, 0.377], ["In", 0.2581, 0.5052, 0.3789], ["In", 0.5031, 0.2558, 0.3821], ["In", 0.7509, 0.0002, 0.3793], ["In", 0.5, 0.7499, 0.3806], ["In", 0.7429, 0.4933, 0.3774], ["P", 0.125, 0.125, 0.3313], ["P", 0.375, 0.375, 0.3313], ["P", 0.125, 0.625, 0.3313], ["P", 0.375, 0.875, 0.3313], ["P", 0.625, 0.125, 0.3313], ["P", 0.875, 0.375, 0.3313], ["P", 0.625, 0.625, 0.3313], ["P", 0.875, 0.875, 0.3313], ["In", 0.0, 0.0, 0.284], ["In", 0.25, 0.25, 0.284], ["In", 0.0, 0.5, 0.284], ["In", 0.25, 0.75, 0.284], ["In", 0.5, 0.0, 0.284], ["In", 0.75, 0.25, 0.284], ["In", 0.5, 0.5, 0.284], ["In", 0.75, 0.75, 0.284], ["P", 0.125, 0.375, 0.2366], ["P", 0.375, 0.125, 0.2366], ["P", 0.125, 0.875, 0.2366], ["P", 0.375, 0.625, 0.2366], ["P", 0.625, 0.375, 0.2366], ["P", 0.875, 0.125, 0.2366], ["P", 0.625, 0.875, 0.2366], ["P", 0.875, 0.625, 0.2366], ["In", 0.0, 0.25, 0.1893], ["In", 0.25, 0.0, 0.1893], ["In", 0.0, 0.75, 0.1893], ["In", 0.25, 0.5, 0.1893], ["In", 0.5, 0.25, 0.1893], ["In", 0.75, 0.0, 0.1893], ["In", 0.5, 0.75, 0.1893], ["In", 0.75, 0.5, 0.1893], ["P", 0.125, 0.125, 0.142], ["P", 0.375, 0.375, 0.142], ["P", 0.125, 0.625, 0.142], ["P", 0.375, 0.875, 0.142], ["P", 0.625, 0.125, 0.142], ["P", 0.875, 0.375, 0.142], ["P", 0.625, 0.625, 0.142], ["P", 0.875, 0.875, 0.142], ["In", 0.003, 0.999, 0.0954], ["In", 0.2515, 0.2516, 0.0917], ["In", 0.0068, 0.4966, 0.0948], ["In", 0.2532, 0.7473, 0.0934], ["In", 0.5026, 0.9951, 0.0923], ["In", 0.759, 0.2406, 0.0957], ["In", 0.4942, 0.503, 0.0964], ["In", 0.7475, 0.7544, 0.0928], ["P", 0.1293, 0.3807, 0.0441], ["P", 0.3853, 0.1258, 0.0418], ["P", 0.1333, 0.8823, 0.0456], ["P", 0.3704, 0.6165, 0.0452], ["P", 0.6254, 0.3719, 0.0568], ["P", 0.8827, 0.118, 0.0462], ["P", 0.6204, 0.8705, 0.0407], ["P", 0.8878, 0.631, 0.049], ["In", 0.9974, 0.257, 0.9983], ["In", 0.24, 0.0197, 0.9959], ["In", 0.9856, 0.7798, 0.0019], ["In", 0.2632, 0.4886, 0.9883], ["In", 0.5398, 0.2364, 0.0022], ["In", 0.7615, 0.9951, 0.9954], ["In", 0.5154, 0.7121, 0.9967], ["In", 0.7526, 0.4985, 0.0139], ["O", 0.9673, 0.9179, 0.8634], ["O", 0.5396, 0.746, 0.5674], ["O", 0.27, 0.9534, 0.9346], ["O", 0.79, 0.6566, 0.808], ["O", 0.6328, 0.5858, 0.9749], ["O", 0.876, 0.3883, 0.832], ["O", 0.7146, 0.0127, 0.8132], ["O", 0.2343, 0.5451, 0.8567], ["O", 0.2691, 0.1633, 0.8059], ["O", 0.111, 0.6263, 0.4997], ["Hf", 0.2975, 0.5295, 0.7956], ["Hf", 0.7606, 0.272, 0.9394], ["O", 0.1136, 0.885, 0.7918], ["O", 0.6151, 0.0572, 0.7154], ["Sc", 0.8611, 0.8458, 0.913], ["O", 0.4159, 0.6169, 0.6717], ["O", 0.0824, 0.6554, 0.5881], ["O", 0.0658, 0.0697, 0.5308], ["Hf", 0.3626, 0.8026, 0.6811], ["Hf", 0.4007, 0.8433, 0.5551], ["Hf", 0.7993, 0.3455, 0.7199], ["O", 0.7258, 0.8523, 0.874], ["O", 0.1751, 0.3773, 0.9439], ["O", 0.4399, 0.172, 0.6648], ["O", 0.7179, 0.2692, 0.7718], ["O", 0.4129, 0.522, 0.949], ["O", 0.9537, 0.0007, 0.6001], ["O", 0.4461, 0.7488, 0.8546], ["Hf", 0.6205, 0.12, 0.7773], ["O", 0.9561, 0.3054, 0.7538], ["O", 0.2947, 0.9662, 0.5831], ["Hf", 0.445, 0.6235, 0.6025], ["Hf", 0.1237, 0.9559, 0.5792], ["O", 0.3658, 0.7704, 0.6173], ["O", 0.4746, 0.5647, 0.7801], ["Hf", 0.3926, 0.8802, 0.8945], ["O", 0.9263, 0.279, 0.5931], ["O", 0.8311, 0.8338, 0.9775], ["O", 0.8973, 0.8246, 0.497], ["Sc", 0.2831, 0.4965, 0.6739], ["O", 0.6748, 0.1442, 0.9736], ["O", 0.3502, 0.3537, 0.701], ["O", 0.906, 0.5722, 0.5233], ["O", 0.5541, 0.2086, 0.8291], ["O", 0.0997, 0.5132, 0.6681], ["O", 0.2925, 0.7067, 0.7898], ["Hf", 0.8805, 0.411, 0.5522], ["Sc", 0.5362, 0.3869, 0.7823], ["O", 0.3017, 0.8996, 0.7394], ["O", 0.1443, 0.3071, 0.7117], ["Hf", 0.3422, 0.6321, 0.9023], ["O", 0.9643, 0.5605, 0.8896], ["O", 0.4995, 1.0, 0.5509], ["O", 0.6014, 0.146, 0.4882], ["O", 0.3712, 0.378, 0.7982], ["Sc", 0.7399, 0.832, 0.811], ["O", 0.2273, 0.3595, 0.6312], ["O", 0.4999, 0.2332, 0.7448], ["O", 0.4772, 0.7783, 0.7259], ["O", 0.1385, 0.4016, 0.7881], ["Sc", 0.6978, 0.6641, 0.5709], ["Hf", 0.1117, 0.4872, 0.8969], ["O", 0.5895, 0.7736, 0.797], ["O", 0.3237, 0.9588, 0.8382], ["O", 0.9406, 0.3559, 0.6778], ["Sc", 0.9658, 0.9726, 0.7973], ["O", 0.6005, 0.4409, 0.7231], ["O", 0.2773, 0.1272, 0.7226], ["O", 0.0337, 0.8267, 0.9383], ["O", 0.2332, 0.5319, 0.7357], ["O", 0.9332, 0.7356, 0.6793], ["O", 0.3092, 0.5193, 0.5991], ["O", 0.7302, 0.4046, 0.8982], ["O", 0.504, 0.4803, 0.5487], ["Sc", 0.2195, 0.0199, 0.7747], ["O", 0.7573, 0.1806, 0.8812], ["Sc", 0.4278, 0.834, 0.7893], ["Hf", 0.3588, 0.344, 0.5821], ["Hf", 0.982, 0.7174, 0.5396], ["O", 0.3768, 0.8736, 0.4927], ["O", 0.0931, 0.1794, 0.65], ["Hf", 0.8562, 0.6768, 0.7438], ["O", 0.8445, 0.1648, 0.7028], ["O", 0.3041, 0.1835, 0.6024], ["O", 0.0595, 0.0683, 0.7505], ["Hf", 0.4379, 0.074, 0.607], ["Sc", 0.0794, 0.6859, 0.6519], ["O", 0.2772, 0.3716, 0.5268], ["O", 0.2437, 0.7797, 0.8853], ["Sc", 0.7279, 0.3112, 0.8392], ["O", 0.1034, 0.8452, 0.5345], ["Sc", 0.6796, 0.0195, 0.8788], ["O", 0.8474, 0.7578, 0.5847], ["O", 0.6033, 0.5805, 0.6168], ["O", 0.8401, 0.3674, 0.9847], ["O", 0.3338, 0.1903, 0.8944], ["Sc", 0.8198, 0.5375, 0.8587], ["O", 0.67, 0.6395, 0.5062], ["O", 0.4986, 0.2459, 0.5725], ["O", 0.5078, 0.0082, 0.8844], ["O", 0.1028, 0.0732, 0.8948], ["O", 0.4164, 0.9604, 0.6601], ["Sc", 0.5534, 0.6234, 0.7211], ["Hf", 0.1282, 0.8996, 0.8957], ["Hf", 0.714, 0.0949, 0.6676], ["O", 0.7077, 0.6734, 0.718], ["O", 0.0774, 0.8518, 0.6284], ["Sc", 0.6375, 0.1477, 0.5502], ["Hf", 0.4041, 0.1188, 0.844], ["Hf", 0.2622, 0.2195, 0.6669], ["O", 0.8737, 0.5009, 0.7345], ["O", 0.2042, 0.7385, 0.6921], ["Hf", 0.9001, 0.8586, 0.6337], ["O", 0.0971, 0.3227, 0.8723], ["O", 0.4792, 0.398, 0.6314], ["Hf", 0.0521, 0.3564, 0.6297], ["Hf", 0.5223, 0.3181, 0.6875], ["O", 0.9316, 0.2176, 0.9362], ["O", 0.9532, 0.1341, 0.8259], ["O", 0.787, 0.9482, 0.6621], ["O", 0.7651, 0.5028, 0.5832], ["O", 0.8949, 0.355, 0.4925], ["Sc", 0.1871, 0.557, 0.5544], ["Sc", 0.0077, 0.2955, 0.8175], ["O", 0.873, 0.846, 0.7695], ["O", 0.4742, 0.0208, 0.7816], ["O", 0.6864, 0.2844, 0.6693], ["O", 0.7145, 0.3122, 0.5507], ["O", 0.8138, 0.0041, 0.9241], ["Hf", 0.1803, 0.2183, 0.9152], ["O", 0.5872, 0.3382, 0.9506], ["O", 0.1984, 0.5942, 0.9383], ["O", 0.6461, 0.4596, 0.8216], ["Hf", 0.6175, 0.4116, 0.589], ["O", 0.434, 0.7581, 0.9392], ["Hf", 0.1643, 0.7537, 0.7558], ["Hf", 0.5766, 0.6275, 0.8333], ["Hf", 0.0527, 0.4603, 0.7328], ["O", 0.4686, 0.5362, 0.8724], ["Sc", 0.4347, 0.0521, 0.7157], ["Sc", 0.2692, 0.2868, 0.7614], ["Sc", 0.9301, 0.1304, 0.5624], ["Hf", 0.011, 0.186, 0.7094], ["O", 0.3161, 0.6886, 0.5404], ["O", 0.1501, 0.1612, 0.976], ["O", 0.0517, 0.4393, 0.5728], ["O", 0.7972, 0.11, 0.529], ["O", 0.039, 0.6375, 0.7546], ["O", 0.6748, 0.6124, 0.8859], ["Hf", 0.5787, 0.495, 0.9236], ["O", 0.6194, 0.0905, 0.6146], ["Sc", 0.9312, 0.1, 0.8887]]}, "structure_after_r2scan": {"lattice_angstrom": [[11.81, 0.0, 0.0], [0.0, 11.81, 0.0], [0.0, 0.0, 31.19]], "sites_fractional": [["In", 0.9974, 0.9646, 0.4766], ["In", 0.2528, 0.2829, 0.4724], ["In", 0.9823, 0.5045, 0.4667], ["In", 0.2503, 0.7381, 0.476], ["In", 0.49, 0.0055, 0.4773], ["In", 0.7571, 0.2286, 0.4717], ["In", 0.5371, 0.5223, 0.4884], ["In", 0.7511, 0.7455, 0.4655], ["P", 0.1173, 0.381, 0.4242], ["P", 0.3632, 0.1341, 0.4307], ["P", 0.1326, 0.8656, 0.4261], ["P", 0.3866, 0.6117, 0.4328], ["P", 0.6282, 0.3768, 0.4333], ["P", 0.8852, 0.1062, 0.4265], ["P", 0.6177, 0.88, 0.4282], ["P", 0.8689, 0.6246, 0.4168], ["In", 0.9961, 0.2432, 0.379], ["In", 0.248, 0.0016, 0.38], ["In", 0.0031, 0.7532, 0.3771], ["In", 0.2566, 0.5032, 0.3796], ["In", 0.5011, 0.2549, 0.3828], ["In", 0.7478, 0.9966, 0.3792], ["In", 0.4973, 0.7463, 0.3814], ["In", 0.74, 0.4911, 0.3778], ["P", 0.125, 0.125, 0.3313], ["P", 0.375, 0.375, 0.3313], ["P", 0.125, 0.625, 0.3313], ["P", 0.375, 0.875, 0.3313], ["P", 0.625, 0.125, 0.3313], ["P", 0.875, 0.375, 0.3313], ["P", 0.625, 0.625, 0.3313], ["P", 0.875, 0.875, 0.3313], ["In", 0.0, 0.0, 0.284], ["In", 0.25, 0.25, 0.284], ["In", 0.0, 0.5, 0.284], ["In", 0.25, 0.75, 0.284], ["In", 0.5, 0.0, 0.284], ["In", 0.75, 0.25, 0.284], ["In", 0.5, 0.5, 0.284], ["In", 0.75, 0.75, 0.284], ["P", 0.125, 0.375, 0.2366], ["P", 0.375, 0.125, 0.2366], ["P", 0.125, 0.875, 0.2366], ["P", 0.375, 0.625, 0.2366], ["P", 0.625, 0.375, 0.2366], ["P", 0.875, 0.125, 0.2366], ["P", 0.625, 0.875, 0.2366], ["P", 0.875, 0.625, 0.2366], ["In", 0.0, 0.25, 0.1893], ["In", 0.25, 0.0, 0.1893], ["In", 0.0, 0.75, 0.1893], ["In", 0.25, 0.5, 0.1893], ["In", 0.5, 0.25, 0.1893], ["In", 0.75, 0.0, 0.1893], ["In", 0.5, 0.75, 0.1893], ["In", 0.75, 0.5, 0.1893], ["P", 0.125, 0.125, 0.142], ["P", 0.375, 0.375, 0.142], ["P", 0.125, 0.625, 0.142], ["P", 0.375, 0.875, 0.142], ["P", 0.625, 0.125, 0.142], ["P", 0.875, 0.375, 0.142], ["P", 0.625, 0.625, 0.142], ["P", 0.875, 0.875, 0.142], ["In", 0.0007, 0.0011, 0.0946], ["In", 0.249, 0.2529, 0.0918], ["In", 0.0037, 0.4992, 0.0946], ["In", 0.2506, 0.75, 0.0934], ["In", 0.5004, 0.9969, 0.092], ["In", 0.7567, 0.2431, 0.0954], ["In", 0.4908, 0.5062, 0.0963], ["In", 0.7456, 0.7564, 0.0924], ["P", 0.1253, 0.3815, 0.0442], ["P", 0.3807, 0.128, 0.0415], ["P", 0.1303, 0.8838, 0.0444], ["P", 0.3652, 0.6186, 0.0449], ["P", 0.6223, 0.3753, 0.0568], ["P", 0.8797, 0.1213, 0.0453], ["P", 0.6173, 0.8728, 0.04], ["P", 0.8856, 0.6341, 0.0478], ["In", 0.9921, 0.262, 0.9969], ["In", 0.2333, 0.0249, 0.9949], ["In", 0.9816, 0.7836, 1.0], ["In", 0.2532, 0.4922, 0.9885], ["In", 0.5348, 0.2408, 0.0029], ["In", 0.7569, 0.9994, 0.9947], ["In", 0.5078, 0.7164, 0.9963], ["In", 0.7471, 0.5035, 0.0133], ["O", 0.9561, 0.9264, 0.8621], ["O", 0.5353, 0.7402, 0.5681], ["O", 0.2613, 0.9609, 0.9327], ["O", 0.7871, 0.6657, 0.8073], ["O", 0.6232, 0.5883, 0.9745], ["O", 0.8638, 0.3953, 0.8314], ["O", 0.7049, 0.0192, 0.8116], ["O", 0.2217, 0.55, 0.8567], ["O", 0.2593, 0.168, 0.8044], ["O", 0.1018, 0.626, 0.4994], ["Hf", 0.2826, 0.5339, 0.795], ["Hf", 0.7511, 0.2777, 0.9391], ["O", 0.1018, 0.8947, 0.7909], ["O", 0.6063, 0.0725, 0.7124], ["Sc", 0.853, 0.8519, 0.912], ["O", 0.4081, 0.6183, 0.6726], ["O", 0.0749, 0.6599, 0.5874], ["O", 0.0654, 0.0727, 0.5272], ["Hf", 0.3536, 0.8047, 0.6795], ["Hf", 0.3973, 0.8392, 0.5546], ["Hf", 0.7843, 0.362, 0.719], ["O", 0.7171, 0.8594, 0.873], ["O", 0.1611, 0.3821, 0.9439], ["O", 0.4286, 0.1757, 0.6631], ["O", 0.7055, 0.2774, 0.7704], ["O", 0.4009, 0.5257, 0.9488], ["O", 0.9482, 0.0045, 0.5952], ["O", 0.4327, 0.753, 0.8536], ["Hf", 0.6106, 0.1263, 0.7759], ["O", 0.9413, 0.317, 0.753], ["O", 0.2892, 0.9645, 0.5811], ["Hf", 0.4429, 0.6186, 0.6037], ["Hf", 0.1183, 0.9585, 0.5762], ["O", 0.3615, 0.768, 0.6165], ["O", 0.4637, 0.5688, 0.7787], ["Hf", 0.3831, 0.8844, 0.8938], ["O", 0.9193, 0.2813, 0.5926], ["O", 0.8263, 0.8375, 0.9765], ["O", 0.8912, 0.8251, 0.4959], ["Sc", 0.2731, 0.5006, 0.6725], ["O", 0.6688, 0.1497, 0.9737], ["O", 0.3386, 0.3563, 0.7003], ["O", 0.8953, 0.5731, 0.5232], ["O", 0.5439, 0.2132, 0.8277], ["O", 0.0905, 0.5199, 0.6672], ["O", 0.2794, 0.7111, 0.7888], ["Hf", 0.8714, 0.4138, 0.5522], ["Sc", 0.5254, 0.3925, 0.7816], ["O", 0.288, 0.9031, 0.7388], ["O", 0.1314, 0.3118, 0.7118], ["Hf", 0.329, 0.6364, 0.9026], ["O", 0.9521, 0.5667, 0.8899], ["O", 0.4942, 0.9952, 0.5505], ["O", 0.5952, 0.1469, 0.488], ["O", 0.3596, 0.3842, 0.7973], ["Sc", 0.7292, 0.8361, 0.8101], ["O", 0.2163, 0.3633, 0.6306], ["O", 0.4857, 0.2391, 0.7447], ["O", 0.4664, 0.7839, 0.7253], ["O", 0.1269, 0.4105, 0.7876], ["Sc", 0.6943, 0.6629, 0.5725], ["Hf", 0.0991, 0.4924, 0.8969], ["O", 0.5778, 0.7779, 0.797], ["O", 0.3154, 0.9632, 0.8369], ["O", 0.9288, 0.3693, 0.677], ["Sc", 0.953, 0.9819, 0.7964], ["O", 0.5964, 0.4416, 0.722], ["O", 0.2677, 0.131, 0.7214], ["O", 0.0257, 0.8367, 0.9366], ["O", 0.2239, 0.5326, 0.7345], ["O", 0.9233, 0.7454, 0.6781], ["O", 0.299, 0.5253, 0.6002], ["O", 0.7183, 0.4098, 0.8976], ["O", 0.5, 0.4779, 0.5547], ["Sc", 0.2064, 0.0281, 0.7725], ["O", 0.7469, 0.1864, 0.8809], ["Sc", 0.4163, 0.8395, 0.7887], ["Hf", 0.3526, 0.3469, 0.582], ["Hf", 0.9749, 0.7176, 0.5384], ["O", 0.3733, 0.8699, 0.4921], ["O", 0.0779, 0.1864, 0.6504], ["Hf", 0.8488, 0.688, 0.7422], ["O", 0.8252, 0.1862, 0.7003], ["O", 0.287, 0.1836, 0.6021], ["O", 0.0444, 0.0785, 0.749], ["Hf", 0.4255, 0.077, 0.6041], ["Sc", 0.0695, 0.6918, 0.6507], ["O", 0.2704, 0.3799, 0.5272], ["O", 0.2337, 0.7852, 0.8853], ["Sc", 0.7169, 0.3171, 0.8389], ["O", 0.0964, 0.8459, 0.5329], ["Sc", 0.6699, 0.0251, 0.8776], ["O", 0.8409, 0.7622, 0.584], ["O", 0.6016, 0.5828, 0.6218], ["O", 0.8336, 0.3729, 0.9834], ["O", 0.3248, 0.1979, 0.8925], ["Sc", 0.8084, 0.5451, 0.8576], ["O", 0.6659, 0.6351, 0.5081], ["O", 0.4779, 0.234, 0.571], ["O", 0.4981, 0.0132, 0.883], ["O", 0.0932, 0.0811, 0.8933], ["O", 0.4042, 0.9632, 0.6596], ["Sc", 0.5431, 0.6291, 0.7207], ["Hf", 0.1195, 0.9077, 0.8936], ["Hf", 0.7058, 0.1038, 0.6644], ["O", 0.6975, 0.682, 0.7189], ["O", 0.0695, 0.8589, 0.6273], ["Sc", 0.6294, 0.1546, 0.5498], ["Hf", 0.3943, 0.1232, 0.8429], ["Hf", 0.2476, 0.2216, 0.6656], ["O", 0.863, 0.5118, 0.7338], ["O", 0.1954, 0.743, 0.6907], ["Hf", 0.8943, 0.8675, 0.6311], ["O", 0.086, 0.3294, 0.8715], ["O", 0.4641, 0.4032, 0.6318], ["Hf", 0.0413, 0.3638, 0.629], ["Hf", 0.5069, 0.3199, 0.6872], ["O", 0.9222, 0.2218, 0.9354], ["O", 0.9404, 0.1433, 0.825], ["O", 0.788, 0.9634, 0.6613], ["O", 0.767, 0.5068, 0.5888], ["O", 0.8883, 0.3522, 0.4933], ["Sc", 0.1821, 0.5596, 0.5538], ["Sc", 0.9963, 0.3043, 0.8165], ["O", 0.8617, 0.8558, 0.768], ["O", 0.4661, 0.0245, 0.7793], ["O", 0.6686, 0.3069, 0.6586], ["O", 0.7025, 0.3205, 0.5547], ["O", 0.804, 0.0093, 0.9235], ["Hf", 0.1714, 0.2248, 0.914], ["O", 0.5774, 0.3427, 0.9506], ["O", 0.1859, 0.5988, 0.9388], ["O", 0.6344, 0.4656, 0.8212], ["Hf", 0.6251, 0.4126, 0.5999], ["O", 0.4248, 0.7625, 0.9386], ["Hf", 0.1555, 0.7652, 0.7544], ["Hf", 0.561, 0.6321, 0.8334], ["Hf", 0.0422, 0.4687, 0.7315], ["O", 0.4555, 0.5412, 0.8724], ["Sc", 0.425, 0.0555, 0.7139], ["Sc", 0.2594, 0.2923, 0.76], ["Sc", 0.93, 0.1378, 0.5586], ["Hf", 0.9937, 0.1976, 0.7088], ["O", 0.3088, 0.6881, 0.5392], ["O", 0.144, 0.1657, 0.9746], ["O", 0.042, 0.4442, 0.5721], ["O", 0.7911, 0.1204, 0.5289], ["O", 0.0314, 0.6468, 0.7524], ["O", 0.6622, 0.618, 0.8849], ["Hf", 0.5674, 0.4991, 0.9234], ["O", 0.609, 0.0924, 0.6131], ["Sc", 0.9208, 0.1061, 0.8878]]}, "definitions": "The barrier for holes is the channel's valence edge less the insulator's, and that for electrons is the insulator's conduction edge less the channel's. By our own rule, the glass's valence edge passes over one filled level for every 20 anions, which in oxides usually puts it 0.2 to 0.7 eV under the highest, and with nitrogen can put it further. Its conduction edge passes over up to as many empty levels that are spread over fewer than ten atoms.", "run_times": ["r²SCAN and HSE06 on the channel's crystal in our DFT code (8 atoms): 28 s on 16 vCPUs (AMD EPYC).", "melt, quench and vibrations of the glass with PET-MAD, 6 runs (98 atoms): 1,134 to 1,281 s each on 4 vCPUs (Intel Xeon).", "r²SCAN relaxation of the glass in our DFT code, 6 runs (98 atoms): 154 to 332 s each on 16 vCPUs (AMD EPYC, Intel Xeon).", "levels of the glass in our DFT code, once with HSE06 and twice with dielectric-dependent PBE0, 6 runs (98 atoms): 350 to 711 s each on 16 vCPUs (AMD EPYC, Intel Xeon).", "melt and quench of the insulator on the channel with PET-MAD, 10 runs (240 atoms): 952 to 1,344 s each on 16 vCPUs (AMD EPYC, Intel Xeon).", "r²SCAN relaxation of the stack in our DFT code, 10 runs (240 atoms): 275 to 508 s each on 16 vCPUs (AMD EPYC, Intel Xeon)."]}